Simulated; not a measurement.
{"material": "amorphous Be₀.₇La₀.₃O₁.₁₅ on 4H-SiC", "family": "amorphous insulators on GaN and silicon carbide", "design": {"channel": "4H-SiC", "host": "Be", "guest": "La", "share": 0.3, "nitrogen": 0}, "what": "one periodic stack of amorphous Be₀.₇La₀.₃O₁.₁₅ and 4H-SiC(0001), with two interfaces", "formula": "Be37La16C120H24O73Si120", "method": "Quenched from the melt with the learned potential PET-MAD, and partly relaxed in r²SCAN with the channel's inner planes held. The barriers use this stack's line-up, HSE06 edges for the channel, and dielectric-dependent PBE0 edges for the vibrating glass. The channel is two mirrored halves, whose backs are capped with hydrogen and face each other across a gap.", "check_against_measurements": {"summary": "Barriers for holes were compared with 18 photoemission values from three groups, mostly of simple oxides on GaN. A change of insulator within one group's values was 0.63 eV off, against 1.03 eV for predicting no change, but among the metal oxides alone it was hardly better than predicting no change. Barriers for electrons failed the same check (1.6 eV off, no better than no change), and oxynitrides, the interface's own dipole and the other properties are unchecked.", "properties": {"barrier for holes": {"bar": "missed, with an error in a change of 0.63 eV, where 0.5 was allowed and predicting no change gives 1.03", "least_change_taken_as_resolved": "0.65 eV"}}, "failed": {"barrier for electrons": "an error in a change of 1.63 eV, against a bar of 0.50 and 1.60 for predicting no change"}}, "known_limit": "Against 12 measured cases on GaN and SiC, ten of this method's conduction edges were within about 0.8 eV, as often high as low. MgO's was about 3 eV too low, and that of an oxide of Al and Ti 1.5 eV too high. So a change in the barrier for electrons between insulators was no better than predicting none.", "caveats": ["By our own rule, a cell is partly crystallised if its cations' strongest Bragg peak is over half a perfect crystal's. Glassy ones have 0.15 to 0.4 of it, and some lie between.", "The hybrid's gaps of these glasses can miss those of real films by about 2 eV either way. Silica's is 9.9 eV against a measured 8.9 (Afanas'ev and Stesmans, 2000), and MgO's barriers on GaN are 2.3 eV for holes and 0.1 for electrons, against a measured 1.2 and 2.8 (Supardan and colleagues, 2019)."], "quench_ps": 14.1, "partly_crystallised": false, "strongest_bragg_peak_of_the_cations": 0.193, "barriers_ev": {"electrons": 1.171, "holes": 2.27}, "r2scan_gap_at_one_k_point_ev": 2.915, "largest_force_left_ev_angstrom": 0.052, "structure_from_learned_potential": {"lattice_angstrom": [[9.228, 5.328, 0.0], [-9.228, 5.328, 0.0], [0.0, 0.0, 44.448]], "sites_fractional": [["Si", 0.9992, 0.4965, 0.6171], ["Si", 0.164, 0.8395, 0.616], ["Si", 0.9978, 0.9993, 0.6157], ["Si", 0.1648, 0.3332, 0.6174], ["Si", 0.3448, 0.6709, 0.6157], ["Si", 0.3301, 0.1658, 0.6158], ["Si", 0.4984, 0.5001, 0.6159], ["Si", 0.6696, 0.8391, 0.6165], ["Si", 0.4964, 0.0013, 0.6177], ["Si", 0.6607, 0.3269, 0.6182], ["Si", 0.828, 0.6619, 0.6175], ["Si", 0.8361, 0.1664, 0.616], ["C", 0.1693, 0.6689, 0.605], ["C", 0.332, 0.0009, 0.6016], ["C", 0.1648, 0.167, 0.6023], ["C", 0.3319, 0.4987, 0.6024], ["C", 0.504, 0.8393, 0.6019], ["C", 0.4987, 0.3326, 0.6026], ["C", 0.6655, 0.6686, 0.6028], ["C", 0.8338, 0.0004, 0.6016], ["C", 0.6665, 0.1651, 0.6033], ["C", 0.831, 0.4963, 0.6038], ["C", 0.9944, 0.83, 0.6023], ["C", 0.0005, 0.3338, 0.6018], ["Si", 0.1671, 0.6671, 0.5607], ["Si", 0.3333, 0.0002, 0.5597], ["Si", 0.1663, 0.1669, 0.5599], ["Si", 0.3328, 0.4994, 0.5599], ["Si", 0.501, 0.8349, 0.5598], ["Si", 0.4999, 0.333, 0.5601], ["Si", 0.6667, 0.6673, 0.5601], ["Si", 0.8332, 0.9999, 0.5595], ["Si", 0.6665, 0.1664, 0.5604], ["Si", 0.8325, 0.4988, 0.5606], ["Si", 0.9986, 0.8325, 0.5599], ["Si", 0.0, 0.3334, 0.5598], ["C", 0.1667, 0.5, 0.5459], ["C", 0.3333, 0.8333, 0.5459], ["C", 0.1667, 1.0, 0.5459], ["C", 0.3333, 0.3333, 0.5459], ["C", 0.5, 0.6667, 0.5459], ["C", 0.5, 0.1667, 0.5459], ["C", 0.6667, 0.5, 0.5459], ["C", 0.8333, 0.8333, 0.5459], ["C", 0.6667, 1.0, 0.5459], ["C", 0.8333, 0.3333, 0.5459], ["C", 0.0, 0.6667, 0.5459], ["C", 0.0, 0.1667, 0.5459], ["Si", 0.1667, 0.5, 0.5033], ["Si", 0.3333, 0.8333, 0.5033], ["Si", 0.1667, 1.0, 0.5033], ["Si", 0.3333, 0.3333, 0.5033], ["Si", 0.5, 0.6667, 0.5033], ["Si", 0.5, 0.1667, 0.5033], ["Si", 0.6667, 0.5, 0.5033], ["Si", 0.8333, 0.8333, 0.5033], ["Si", 0.6667, 1.0, 0.5033], ["Si", 0.8333, 0.3333, 0.5033], ["Si", 0.0, 0.6667, 0.5033], ["Si", 0.0, 0.1667, 0.5033], ["C", 0.1667, 0.6667, 0.4891], ["C", 0.3333, 0.0, 0.4891], ["C", 0.1667, 0.1667, 0.4891], ["C", 0.3333, 0.5, 0.4891], ["C", 0.5, 0.8333, 0.4891], ["C", 0.5, 0.3333, 0.4891], ["C", 0.6667, 0.6667, 0.4891], ["C", 0.8333, 0.0, 0.4891], ["C", 0.6667, 0.1667, 0.4891], ["C", 0.8333, 0.5, 0.4891], ["C", 0.0, 0.8333, 0.4891], ["C", 0.0, 0.3333, 0.4891], ["Si", 0.1667, 0.6667, 0.4466], ["Si", 0.3333, 0.0, 0.4466], ["Si", 0.1667, 0.1667, 0.4466], ["Si", 0.3333, 0.5, 0.4466], ["Si", 0.5, 0.8333, 0.4466], ["Si", 0.5, 0.3333, 0.4466], ["Si", 0.6667, 0.6667, 0.4466], ["Si", 0.8333, 0.0, 0.4466], ["Si", 0.6667, 0.1667, 0.4466], ["Si", 0.8333, 0.5, 0.4466], ["Si", 0.0, 0.8333, 0.4466], ["Si", 0.0, 0.3333, 0.4466], ["C", 1.0, 0.5, 0.4326], ["C", 0.1667, 0.8333, 0.4326], ["C", 0.0, 0.0, 0.4326], ["C", 0.1667, 0.3333, 0.4326], ["C", 0.3333, 0.6667, 0.4326], ["C", 0.3333, 0.1667, 0.4326], ["C", 0.5, 0.5, 0.4326], ["C", 0.6667, 0.8333, 0.4326], ["C", 0.5, 1.0, 0.4326], ["C", 0.6667, 0.3333, 0.4326], ["C", 0.8333, 0.6667, 0.4326], ["C", 0.8333, 0.1667, 0.4326], ["Si", 1.0, 0.5, 0.39], ["Si", 0.1667, 0.8333, 0.39], ["Si", 0.0, 0.0, 0.39], ["Si", 0.1667, 0.3333, 0.39], ["Si", 0.3333, 0.6667, 0.39], ["Si", 0.3333, 0.1667, 0.39], ["Si", 0.5, 0.5, 0.39], ["Si", 0.6667, 0.8333, 0.39], ["Si", 0.5, 1.0, 0.39], ["Si", 0.6667, 0.3333, 0.39], ["Si", 0.8333, 0.6667, 0.39], ["Si", 0.8333, 0.1667, 0.39], ["C", 0.1667, 0.6667, 0.3758], ["C", 0.3333, 0.0, 0.3758], ["C", 0.1667, 0.1667, 0.3758], ["C", 0.3333, 0.5, 0.3758], ["C", 0.5, 0.8333, 0.3758], ["C", 0.5, 0.3333, 0.3758], ["C", 0.6667, 0.6667, 0.3758], ["C", 0.8333, 0.0, 0.3758], ["C", 0.6667, 0.1667, 0.3758], ["C", 0.8333, 0.5, 0.3758], ["C", 0.0, 0.8333, 0.3758], ["C", 0.0, 0.3333, 0.3758], ["H", 0.1667, 0.6667, 0.3517], ["H", 0.3333, 0.0, 0.3517], ["H", 0.1667, 0.1667, 0.3517], ["H", 0.3333, 0.5, 0.3517], ["H", 0.5, 0.8333, 0.3517], ["H", 0.5, 0.3333, 0.3517], ["H", 0.6667, 0.6667, 0.3517], ["H", 0.8333, 0.0, 0.3517], ["H", 0.6667, 0.1667, 0.3517], ["H", 0.8333, 0.5, 0.3517], ["H", 0.0, 0.8333, 0.3517], ["H", 0.0, 0.3333, 0.3517], ["Si", 0.0035, 0.5009, 0.0015], ["Si", 0.1717, 0.8395, 0.0004], ["Si", 0.9998, 0.0054, 0.0007], ["Si", 0.1712, 0.3422, 0.9986], ["Si", 0.339, 0.6714, 0.9999], ["Si", 0.3355, 0.1682, 0.9985], ["Si", 0.4961, 0.5019, 0.9986], ["Si", 0.6688, 0.8382, 0.9996], ["Si", 0.5027, 0.0037, 0.0018], ["Si", 0.6697, 0.3326, 0.001], ["Si", 0.8371, 0.6641, 0.9993], ["Si", 0.8317, 0.1663, 0.001], ["C", 0.1699, 0.6708, 0.0137], ["C", 0.3359, 0.0044, 0.0148], ["C", 0.1706, 0.1719, 0.0125], ["C", 0.3345, 0.5032, 0.0149], ["C", 0.503, 0.8372, 0.0145], ["C", 0.5013, 0.3359, 0.0127], ["C", 0.6685, 0.6679, 0.012], ["C", 0.8339, 0.0023, 0.0153], ["C", 0.6686, 0.1678, 0.0156], ["C", 0.8354, 0.4998, 0.0151], ["C", 0.0015, 0.8359, 0.013], ["C", 0.0011, 0.3326, 0.0138], ["Si", 0.1675, 0.6676, 0.0565], ["Si", 0.3337, 0.001, 0.057], ["Si", 0.1679, 0.1682, 0.056], ["Si", 0.3335, 0.5003, 0.0567], ["Si", 0.5006, 0.8338, 0.0568], ["Si", 0.4997, 0.3337, 0.0561], ["Si", 0.6668, 0.6667, 0.0558], ["Si", 0.8331, 0.0003, 0.0571], ["Si", 0.6671, 0.1668, 0.0574], ["Si", 0.8335, 0.5, 0.0571], ["Si", 1.0, 0.8335, 0.0563], ["Si", 0.0004, 0.3329, 0.0566], ["C", 0.1667, 0.5, 0.0707], ["C", 0.3333, 0.8333, 0.0707], ["C", 0.1667, 1.0, 0.0707], ["C", 0.3333, 0.3333, 0.0707], ["C", 0.5, 0.6667, 0.0707], ["C", 0.5, 0.1667, 0.0707], ["C", 0.6667, 0.5, 0.0707], ["C", 0.8333, 0.8333, 0.0707], ["C", 0.6667, 1.0, 0.0707], ["C", 0.8333, 0.3333, 0.0707], ["C", 0.0, 0.6667, 0.0707], ["C", 0.0, 0.1667, 0.0707], ["Si", 0.1667, 0.5, 0.1133], ["Si", 0.3333, 0.8333, 0.1133], ["Si", 0.1667, 1.0, 0.1133], ["Si", 0.3333, 0.3333, 0.1133], ["Si", 0.5, 0.6667, 0.1133], ["Si", 0.5, 0.1667, 0.1133], ["Si", 0.6667, 0.5, 0.1133], ["Si", 0.8333, 0.8333, 0.1133], ["Si", 0.6667, 1.0, 0.1133], ["Si", 0.8333, 0.3333, 0.1133], ["Si", 0.0, 0.6667, 0.1133], ["Si", 0.0, 0.1667, 0.1133], ["C", 0.1667, 0.6667, 0.1275], ["C", 0.3333, 0.0, 0.1275], ["C", 0.1667, 0.1667, 0.1275], ["C", 0.3333, 0.5, 0.1275], ["C", 0.5, 0.8333, 0.1275], ["C", 0.5, 0.3333, 0.1275], ["C", 0.6667, 0.6667, 0.1275], ["C", 0.8333, 0.0, 0.1275], ["C", 0.6667, 0.1667, 0.1275], ["C", 0.8333, 0.5, 0.1275], ["C", 0.0, 0.8333, 0.1275], ["C", 0.0, 0.3333, 0.1275], ["Si", 0.1667, 0.6667, 0.17], ["Si", 0.3333, 0.0, 0.17], ["Si", 0.1667, 0.1667, 0.17], ["Si", 0.3333, 0.5, 0.17], ["Si", 0.5, 0.8333, 0.17], ["Si", 0.5, 0.3333, 0.17], ["Si", 0.6667, 0.6667, 0.17], ["Si", 0.8333, 0.0, 0.17], ["Si", 0.6667, 0.1667, 0.17], ["Si", 0.8333, 0.5, 0.17], ["Si", 0.0, 0.8333, 0.17], ["Si", 0.0, 0.3333, 0.17], ["C", 1.0, 0.5, 0.184], ["C", 0.1667, 0.8333, 0.184], ["C", 0.0, 0.0, 0.184], ["C", 0.1667, 0.3333, 0.184], ["C", 0.3333, 0.6667, 0.184], ["C", 0.3333, 0.1667, 0.184], ["C", 0.5, 0.5, 0.184], ["C", 0.6667, 0.8333, 0.184], ["C", 0.5, 1.0, 0.184], ["C", 0.6667, 0.3333, 0.184], ["C", 0.8333, 0.6667, 0.184], ["C", 0.8333, 0.1667, 0.184], ["Si", 1.0, 0.5, 0.2266], ["Si", 0.1667, 0.8333, 0.2266], ["Si", 0.0, 0.0, 0.2266], ["Si", 0.1667, 0.3333, 0.2266], ["Si", 0.3333, 0.6667, 0.2266], ["Si", 0.3333, 0.1667, 0.2266], ["Si", 0.5, 0.5, 0.2266], ["Si", 0.6667, 0.8333, 0.2266], ["Si", 0.5, 1.0, 0.2266], ["Si", 0.6667, 0.3333, 0.2266], ["Si", 0.8333, 0.6667, 0.2266], ["Si", 0.8333, 0.1667, 0.2266], ["C", 0.1667, 0.6667, 0.2408], ["C", 0.3333, 0.0, 0.2408], ["C", 0.1667, 0.1667, 0.2408], ["C", 0.3333, 0.5, 0.2408], ["C", 0.5, 0.8333, 0.2408], ["C", 0.5, 0.3333, 0.2408], ["C", 0.6667, 0.6667, 0.2408], ["C", 0.8333, 0.0, 0.2408], ["C", 0.6667, 0.1667, 0.2408], ["C", 0.8333, 0.5, 0.2408], ["C", 0.0, 0.8333, 0.2408], ["C", 0.0, 0.3333, 0.2408], ["H", 0.1667, 0.6667, 0.2649], ["H", 0.3333, 0.0, 0.2649], ["H", 0.1667, 0.1667, 0.2649], ["H", 0.3333, 0.5, 0.2649], ["H", 0.5, 0.8333, 0.2649], ["H", 0.5, 0.3333, 0.2649], ["H", 0.6667, 0.6667, 0.2649], ["H", 0.8333, 0.0, 0.2649], ["H", 0.6667, 0.1667, 0.2649], ["H", 0.8333, 0.5, 0.2649], ["H", 0.0, 0.8333, 0.2649], ["H", 0.0, 0.3333, 0.2649], ["Be", 0.1495, 0.002, 0.666], ["O", 0.4209, 0.6801, 0.758], ["Be", 0.913, 0.5503, 0.9484], ["O", 0.3382, 0.2635, 0.8475], ["O", 0.3188, 0.1529, 0.6528], ["O", 0.5664, 0.8593, 0.8001], ["Be", 0.109, 0.395, 0.7218], ["Be", 0.4228, 0.6896, 0.7947], ["O", 0.2855, 0.883, 0.7273], ["O", 0.3589, 0.9888, 0.9152], ["O", 0.8111, 0.1512, 0.963], ["O", 0.6884, 0.6824, 0.7601], ["O", 0.4849, 0.7872, 0.7045], ["O", 0.9793, 0.0184, 0.9647], ["O", 0.8686, 0.4892, 0.9171], ["Be", 0.3539, 0.0007, 0.9504], ["O", 0.4603, 0.4491, 0.7464], ["O", 0.6997, 0.7063, 0.9119], ["Be", 0.8782, 0.2939, 0.7622], ["O", 0.8239, 0.3512, 0.7868], ["O", 0.3346, 0.5617, 0.9136], ["Be", 0.4881, 0.1496, 0.6695], ["O", 0.081, 0.814, 0.765], ["O", 0.3871, 0.6916, 0.6516], ["O", 0.6453, 0.1635, 0.9156], ["La", 0.0616, 0.5895, 0.7921], ["O", 0.198, 0.8926, 0.8637], ["Be", 0.1187, 0.7747, 0.7346], ["La", 0.7118, 0.3798, 0.8332], ["Be", 0.3007, 0.1974, 0.929], ["O", 0.8653, 0.9968, 0.9162], ["Be", 0.0152, 0.1984, 0.8177], ["La", 0.4273, 0.9151, 0.8348], ["O", 0.6353, 0.3024, 0.6549], ["La", 0.6367, 0.4695, 0.9265], ["Be", 0.3091, 0.0506, 0.7187], ["O", 0.0475, 0.398, 0.7579], ["O", 0.1546, 0.335, 0.6544], ["Be", 0.0035, 0.3231, 0.6659], ["O", 0.1824, 0.3718, 0.962], ["O", 0.4731, 0.4962, 0.9619], ["O", 0.4821, 0.0071, 0.6543], ["Be", 0.234, 0.6283, 0.9006], ["Be", 0.6961, 0.3572, 0.7715], ["O", 0.1527, 0.7213, 0.9141], ["O", 0.8633, 0.1651, 0.6526], ["O", 0.6526, 0.0013, 0.8677], ["O", 0.0665, 0.1742, 0.7866], ["O", 0.6813, 0.8605, 0.6543], ["O", 0.7397, 0.482, 0.7492], ["O", 0.0027, 0.4976, 0.9647], ["Be", 0.1142, 0.8191, 0.9331], ["O", 0.5346, 0.1743, 0.8665], ["O", 0.1547, 0.8606, 0.6525], ["O", 0.2906, 0.6638, 0.8156], ["O", 0.1649, 0.0246, 0.7005], ["Be", 0.4358, 0.2479, 0.8703], ["O", 0.1958, 0.8671, 0.9636], ["Be", 0.2498, 0.9449, 0.7663], ["La", 0.3535, 0.2843, 0.7871], ["Be", 0.6784, 0.1529, 0.8814], ["Be", 0.5114, 0.594, 0.7662], ["O", 0.1437, 0.2605, 0.7317], ["O", 0.366, 0.9467, 0.7866], ["La", 0.013, 0.0001, 0.738], ["O", 0.6354, 0.5309, 0.7009], ["O", 0.5031, 0.5052, 0.6527], ["Be", 0.4895, 0.135, 0.9036], ["La", 0.3312, 0.5139, 0.8527], ["La", 0.2271, 0.7221, 0.6826], ["O", 0.8463, 0.2545, 0.8677], ["O", 0.3566, 0.6706, 0.964], ["O", 0.4562, 0.1664, 0.7034], ["O", 0.268, 0.091, 0.7534], ["O", 0.0274, 0.6466, 0.7151], ["O", 0.6828, 0.8639, 0.9632], ["O", 0.3364, 0.1513, 0.9608], ["O", 0.862, 0.0283, 0.7031], ["O", 0.1543, 0.159, 0.9157], ["O", 0.3509, 0.7673, 0.8801], ["Be", 0.2719, 0.8564, 0.8928], ["O", 0.4694, 0.5635, 0.802], ["Be", 0.6262, 0.5313, 0.7353], ["La", 0.9927, 0.3355, 0.9241], ["O", 0.8182, 0.6182, 0.8051], ["Be", 0.6514, 0.5797, 0.6688], ["Be", 0.6564, 0.1643, 0.9507], ["O", 0.6739, 0.3142, 0.9645], ["Be", 0.7706, 0.6088, 0.7728], ["O", 0.5053, 0.0224, 0.9647], ["Be", 0.0042, 0.3956, 0.8545], ["Be", 0.5289, 0.793, 0.6712], ["Be", 0.8532, 0.8426, 0.9055], ["Be", 0.8258, 0.9996, 0.9513], ["O", 0.1078, 0.4872, 0.8829], ["La", 0.3488, 0.3357, 0.695], ["O", 0.6897, 0.5181, 0.8718], ["O", 0.9993, 0.4778, 0.6542], ["Be", 0.8104, 0.0968, 0.8569], ["O", 0.5625, 0.2888, 0.7912], ["O", 0.8493, 0.6399, 0.9629], ["La", 0.1038, 0.0449, 0.8682], ["O", 0.0905, 0.3462, 0.8324], ["La", 0.8177, 0.4574, 0.6948], ["La", 0.7258, 0.7881, 0.8189], ["La", 0.5295, 0.9437, 0.7507], ["Be", 0.6911, 0.6676, 0.8767], ["Be", 0.8631, 0.1652, 0.7136], ["O", 0.5745, 0.6924, 0.8604], ["La", 0.5495, 0.8143, 0.913], ["Be", 0.3888, 0.6486, 0.7241], ["O", 0.9096, 0.0643, 0.8371], ["O", 0.9648, 0.5076, 0.8382], ["Be", 0.0931, 0.2836, 0.7621], ["O", 0.2527, 0.527, 0.7099], ["O", 0.8659, 0.8135, 0.8683], ["O", 0.9654, 0.322, 0.7008], ["O", 0.0168, 0.8733, 0.918], ["O", 0.4305, 0.2557, 0.9059], ["Be", 0.3352, 0.5245, 0.9487], ["La", 0.9708, 0.6562, 0.8767], ["Be", 0.0241, 0.0217, 0.9309], ["O", 0.7817, 0.1613, 0.7431], ["O", 0.9963, 0.999, 0.6529], ["O", 0.8029, 0.6372, 0.6542], ["Be", 0.857, 0.0137, 0.668]]}, "structure_after_r2scan": {"lattice_angstrom": [[9.228, 5.328, 0.0], [-9.228, 5.328, 0.0], [0.0, 0.0, 44.448]], "sites_fractional": [["Si", 0.9987, 0.4959, 0.6171], ["Si", 0.1636, 0.8384, 0.6159], ["Si", 0.9974, 0.9984, 0.6154], ["Si", 0.1645, 0.3326, 0.6173], ["Si", 0.3441, 0.6701, 0.6156], ["Si", 0.3289, 0.165, 0.6156], ["Si", 0.498, 0.4992, 0.6158], ["Si", 0.6686, 0.8376, 0.6162], ["Si", 0.4962, 0.0006, 0.6175], ["Si", 0.6602, 0.326, 0.618], ["Si", 0.8278, 0.6612, 0.6174], ["Si", 0.8355, 0.1654, 0.6159], ["C", 0.1688, 0.6682, 0.605], ["C", 0.3317, 0.0004, 0.6016], ["C", 0.1641, 0.1665, 0.6021], ["C", 0.3318, 0.4982, 0.6024], ["C", 0.5033, 0.8384, 0.6018], ["C", 0.4981, 0.332, 0.6026], ["C", 0.6651, 0.6677, 0.6027], ["C", 0.8333, 0.9995, 0.6015], ["C", 0.6664, 0.1646, 0.6032], ["C", 0.8306, 0.4958, 0.6038], ["C", 0.9941, 0.8292, 0.6022], ["C", 1.0, 0.3333, 0.6018], ["Si", 0.1672, 0.667, 0.5607], ["Si", 0.3333, 0.0001, 0.5597], ["Si", 0.1662, 0.1669, 0.5599], ["Si", 0.3327, 0.4992, 0.5599], ["Si", 0.501, 0.8349, 0.5598], ["Si", 0.4997, 0.3328, 0.5601], ["Si", 0.6666, 0.6672, 0.5601], ["Si", 0.8331, 0.9997, 0.5595], ["Si", 0.6666, 0.1662, 0.5604], ["Si", 0.8325, 0.4986, 0.5606], ["Si", 0.9984, 0.8323, 0.5599], ["Si", 0.9999, 0.3332, 0.5598], ["C", 0.1667, 0.5, 0.5459], ["C", 0.3333, 0.8333, 0.5459], ["C", 0.1667, 1.0, 0.5459], ["C", 0.3333, 0.3333, 0.5459], ["C", 0.5, 0.6667, 0.5459], ["C", 0.5, 0.1667, 0.5459], ["C", 0.6667, 0.5, 0.5459], ["C", 0.8333, 0.8333, 0.5459], ["C", 0.6667, 1.0, 0.5459], ["C", 0.8333, 0.3333, 0.5459], ["C", 0.0, 0.6667, 0.5459], ["C", 0.0, 0.1667, 0.5459], ["Si", 0.1667, 0.5, 0.5033], ["Si", 0.3333, 0.8333, 0.5033], ["Si", 0.1667, 1.0, 0.5033], ["Si", 0.3333, 0.3333, 0.5033], ["Si", 0.5, 0.6667, 0.5033], ["Si", 0.5, 0.1667, 0.5033], ["Si", 0.6667, 0.5, 0.5033], ["Si", 0.8333, 0.8333, 0.5033], ["Si", 0.6667, 1.0, 0.5033], ["Si", 0.8333, 0.3333, 0.5033], ["Si", 0.0, 0.6667, 0.5033], ["Si", 0.0, 0.1667, 0.5033], ["C", 0.1667, 0.6667, 0.4891], ["C", 0.3333, 0.0, 0.4891], ["C", 0.1667, 0.1667, 0.4891], ["C", 0.3333, 0.5, 0.4891], ["C", 0.5, 0.8333, 0.4891], ["C", 0.5, 0.3333, 0.4891], ["C", 0.6667, 0.6667, 0.4891], ["C", 0.8333, 0.0, 0.4891], ["C", 0.6667, 0.1667, 0.4891], ["C", 0.8333, 0.5, 0.4891], ["C", 0.0, 0.8333, 0.4891], ["C", 0.0, 0.3333, 0.4891], ["Si", 0.1667, 0.6667, 0.4466], ["Si", 0.3333, 0.0, 0.4466], ["Si", 0.1667, 0.1667, 0.4466], ["Si", 0.3333, 0.5, 0.4466], ["Si", 0.5, 0.8333, 0.4466], ["Si", 0.5, 0.3333, 0.4466], ["Si", 0.6667, 0.6667, 0.4466], ["Si", 0.8333, 0.0, 0.4466], ["Si", 0.6667, 0.1667, 0.4466], ["Si", 0.8333, 0.5, 0.4466], ["Si", 0.0, 0.8333, 0.4466], ["Si", 0.0, 0.3333, 0.4466], ["C", 1.0, 0.5, 0.4326], ["C", 0.1667, 0.8333, 0.4326], ["C", 0.0, 0.0, 0.4326], ["C", 0.1667, 0.3333, 0.4326], ["C", 0.3333, 0.6667, 0.4326], ["C", 0.3333, 0.1667, 0.4326], ["C", 0.5, 0.5, 0.4326], ["C", 0.6667, 0.8333, 0.4326], ["C", 0.5, 1.0, 0.4326], ["C", 0.6667, 0.3333, 0.4326], ["C", 0.8333, 0.6667, 0.4326], ["C", 0.8333, 0.1667, 0.4326], ["Si", 1.0, 0.5, 0.39], ["Si", 0.1667, 0.8333, 0.39], ["Si", 0.0, 0.0, 0.39], ["Si", 0.1667, 0.3333, 0.39], ["Si", 0.3333, 0.6667, 0.39], ["Si", 0.3333, 0.1667, 0.39], ["Si", 0.5, 0.5, 0.39], ["Si", 0.6667, 0.8333, 0.39], ["Si", 0.5, 1.0, 0.39], ["Si", 0.6667, 0.3333, 0.39], ["Si", 0.8333, 0.6667, 0.39], ["Si", 0.8333, 0.1667, 0.39], ["C", 0.1667, 0.6667, 0.3758], ["C", 0.3333, 0.0, 0.3758], ["C", 0.1667, 0.1667, 0.3758], ["C", 0.3333, 0.5, 0.3758], ["C", 0.5, 0.8333, 0.3758], ["C", 0.5, 0.3333, 0.3758], ["C", 0.6667, 0.6667, 0.3758], ["C", 0.8333, 0.0, 0.3758], ["C", 0.6667, 0.1667, 0.3758], ["C", 0.8333, 0.5, 0.3758], ["C", 0.0, 0.8333, 0.3758], ["C", 0.0, 0.3333, 0.3758], ["H", 0.1667, 0.6667, 0.3517], ["H", 0.3333, 0.0, 0.3517], ["H", 0.1667, 0.1667, 0.3517], ["H", 0.3333, 0.5, 0.3517], ["H", 0.5, 0.8333, 0.3517], ["H", 0.5, 0.3333, 0.3517], ["H", 0.6667, 0.6667, 0.3517], ["H", 0.8333, 0.0, 0.3517], ["H", 0.6667, 0.1667, 0.3517], ["H", 0.8333, 0.5, 0.3517], ["H", 0.0, 0.8333, 0.3517], ["H", 0.0, 0.3333, 0.3517], ["Si", 0.0022, 0.4988, 0.0015], ["Si", 0.1698, 0.8367, 0.0004], ["Si", 0.9982, 0.0029, 0.0007], ["Si", 0.1698, 0.3397, 0.9989], ["Si", 0.3379, 0.6691, 0.9998], ["Si", 0.3336, 0.1658, 0.9984], ["Si", 0.495, 0.4996, 0.9987], ["Si", 0.6672, 0.8357, 0.9996], ["Si", 0.5008, 0.001, 0.0019], ["Si", 0.6682, 0.3301, 0.001], ["Si", 0.8353, 0.6615, 0.9992], ["Si", 0.8303, 0.1641, 0.001], ["C", 0.1688, 0.6687, 0.0137], ["C", 0.3341, 0.002, 0.0147], ["C", 0.169, 0.1696, 0.0126], ["C", 0.3336, 0.5014, 0.0149], ["C", 0.5017, 0.8351, 0.0145], ["C", 0.5001, 0.3336, 0.0126], ["C", 0.6673, 0.6659, 0.0119], ["C", 0.8326, 0.0001, 0.0152], ["C", 0.6671, 0.1655, 0.0156], ["C", 0.8341, 0.4977, 0.0151], ["C", 0.9999, 0.8338, 0.0129], ["C", 0.9998, 0.3307, 0.0139], ["Si", 0.1673, 0.6672, 0.0564], ["Si", 0.3334, 0.0006, 0.0569], ["Si", 0.1676, 0.1677, 0.056], ["Si", 0.3333, 0.5, 0.0567], ["Si", 0.5003, 0.8334, 0.0567], ["Si", 0.4995, 0.3333, 0.056], ["Si", 0.6666, 0.6663, 0.0557], ["Si", 0.8328, 1.0, 0.057], ["Si", 0.6669, 0.1663, 0.0574], ["Si", 0.8332, 0.4994, 0.057], ["Si", 0.9996, 0.8331, 0.0562], ["Si", 0.9999, 0.3324, 0.0566], ["C", 0.1667, 0.5, 0.0707], ["C", 0.3333, 0.8333, 0.0707], ["C", 0.1667, 1.0, 0.0707], ["C", 0.3333, 0.3333, 0.0707], ["C", 0.5, 0.6667, 0.0707], ["C", 0.5, 0.1667, 0.0707], ["C", 0.6667, 0.5, 0.0707], ["C", 0.8333, 0.8333, 0.0707], ["C", 0.6667, 1.0, 0.0707], ["C", 0.8333, 0.3333, 0.0707], ["C", 0.0, 0.6667, 0.0707], ["C", 0.0, 0.1667, 0.0707], ["Si", 0.1667, 0.5, 0.1133], ["Si", 0.3333, 0.8333, 0.1133], ["Si", 0.1667, 1.0, 0.1133], ["Si", 0.3333, 0.3333, 0.1133], ["Si", 0.5, 0.6667, 0.1133], ["Si", 0.5, 0.1667, 0.1133], ["Si", 0.6667, 0.5, 0.1133], ["Si", 0.8333, 0.8333, 0.1133], ["Si", 0.6667, 1.0, 0.1133], ["Si", 0.8333, 0.3333, 0.1133], ["Si", 0.0, 0.6667, 0.1133], ["Si", 0.0, 0.1667, 0.1133], ["C", 0.1667, 0.6667, 0.1275], ["C", 0.3333, 0.0, 0.1275], ["C", 0.1667, 0.1667, 0.1275], ["C", 0.3333, 0.5, 0.1275], ["C", 0.5, 0.8333, 0.1275], ["C", 0.5, 0.3333, 0.1275], ["C", 0.6667, 0.6667, 0.1275], ["C", 0.8333, 0.0, 0.1275], ["C", 0.6667, 0.1667, 0.1275], ["C", 0.8333, 0.5, 0.1275], ["C", 0.0, 0.8333, 0.1275], ["C", 0.0, 0.3333, 0.1275], ["Si", 0.1667, 0.6667, 0.17], ["Si", 0.3333, 0.0, 0.17], ["Si", 0.1667, 0.1667, 0.17], ["Si", 0.3333, 0.5, 0.17], ["Si", 0.5, 0.8333, 0.17], ["Si", 0.5, 0.3333, 0.17], ["Si", 0.6667, 0.6667, 0.17], ["Si", 0.8333, 0.0, 0.17], ["Si", 0.6667, 0.1667, 0.17], ["Si", 0.8333, 0.5, 0.17], ["Si", 0.0, 0.8333, 0.17], ["Si", 0.0, 0.3333, 0.17], ["C", 1.0, 0.5, 0.184], ["C", 0.1667, 0.8333, 0.184], ["C", 0.0, 0.0, 0.184], ["C", 0.1667, 0.3333, 0.184], ["C", 0.3333, 0.6667, 0.184], ["C", 0.3333, 0.1667, 0.184], ["C", 0.5, 0.5, 0.184], ["C", 0.6667, 0.8333, 0.184], ["C", 0.5, 1.0, 0.184], ["C", 0.6667, 0.3333, 0.184], ["C", 0.8333, 0.6667, 0.184], ["C", 0.8333, 0.1667, 0.184], ["Si", 1.0, 0.5, 0.2266], ["Si", 0.1667, 0.8333, 0.2266], ["Si", 0.0, 0.0, 0.2266], ["Si", 0.1667, 0.3333, 0.2266], ["Si", 0.3333, 0.6667, 0.2266], ["Si", 0.3333, 0.1667, 0.2266], ["Si", 0.5, 0.5, 0.2266], ["Si", 0.6667, 0.8333, 0.2266], ["Si", 0.5, 1.0, 0.2266], ["Si", 0.6667, 0.3333, 0.2266], ["Si", 0.8333, 0.6667, 0.2266], ["Si", 0.8333, 0.1667, 0.2266], ["C", 0.1667, 0.6667, 0.2408], ["C", 0.3333, 0.0, 0.2408], ["C", 0.1667, 0.1667, 0.2408], ["C", 0.3333, 0.5, 0.2408], ["C", 0.5, 0.8333, 0.2408], ["C", 0.5, 0.3333, 0.2408], ["C", 0.6667, 0.6667, 0.2408], ["C", 0.8333, 0.0, 0.2408], ["C", 0.6667, 0.1667, 0.2408], ["C", 0.8333, 0.5, 0.2408], ["C", 0.0, 0.8333, 0.2408], ["C", 0.0, 0.3333, 0.2408], ["H", 0.1667, 0.6667, 0.2649], ["H", 0.3333, 0.0, 0.2649], ["H", 0.1667, 0.1667, 0.2649], ["H", 0.3333, 0.5, 0.2649], ["H", 0.5, 0.8333, 0.2649], ["H", 0.5, 0.3333, 0.2649], ["H", 0.6667, 0.6667, 0.2649], ["H", 0.8333, 0.0, 0.2649], ["H", 0.6667, 0.1667, 0.2649], ["H", 0.8333, 0.5, 0.2649], ["H", 0.0, 0.8333, 0.2649], ["H", 0.0, 0.3333, 0.2649], ["Be", 0.1498, 0.0012, 0.6656], ["O", 0.4178, 0.6748, 0.7579], ["Be", 0.9061, 0.5417, 0.9489], ["O", 0.3318, 0.2543, 0.8472], ["O", 0.3149, 0.1517, 0.6526], ["O", 0.5612, 0.851, 0.8004], ["Be", 0.1063, 0.3908, 0.7217], ["Be", 0.4168, 0.6832, 0.7946], ["O", 0.2849, 0.8801, 0.7276], ["O", 0.3527, 0.9821, 0.9152], ["O", 0.8086, 0.1473, 0.9628], ["O", 0.6865, 0.6794, 0.7606], ["O", 0.4835, 0.7825, 0.7044], ["O", 0.9765, 0.0155, 0.9646], ["O", 0.8633, 0.4823, 0.9173], ["Be", 0.3504, 0.9962, 0.9506], ["O", 0.4592, 0.4475, 0.7458], ["O", 0.6957, 0.6977, 0.9123], ["Be", 0.8728, 0.2852, 0.762], ["O", 0.8165, 0.341, 0.7864], ["O", 0.3281, 0.5534, 0.9139], ["Be", 0.4911, 0.1484, 0.6696], ["O", 0.0832, 0.809, 0.7656], ["O", 0.3858, 0.6901, 0.6516], ["O", 0.639, 0.1568, 0.9155], ["La", 0.0533, 0.5813, 0.7918], ["O", 0.1928, 0.8847, 0.8637], ["Be", 0.1191, 0.7708, 0.7349], ["La", 0.7063, 0.3696, 0.8336], ["Be", 0.2961, 0.1914, 0.9289], ["O", 0.8608, 0.9893, 0.9162], ["Be", 0.0081, 0.1859, 0.8175], ["La", 0.4216, 0.9083, 0.8352], ["O", 0.6351, 0.3016, 0.6549], ["La", 0.6311, 0.4604, 0.9269], ["Be", 0.3085, 0.0478, 0.7185], ["O", 0.0417, 0.3894, 0.7578], ["O", 0.1542, 0.3343, 0.6542], ["Be", 0.0025, 0.3219, 0.6658], ["O", 0.1803, 0.368, 0.9622], ["O", 0.4711, 0.4922, 0.9618], ["O", 0.483, 0.0063, 0.6543], ["Be", 0.2297, 0.6212, 0.9005], ["Be", 0.6927, 0.3543, 0.7716], ["O", 0.148, 0.7142, 0.9142], ["O", 0.8633, 0.1637, 0.6525], ["O", 0.6461, 0.9908, 0.8681], ["O", 0.059, 0.1644, 0.7861], ["O", 0.68, 0.8584, 0.654], ["O", 0.7374, 0.4793, 0.7492], ["O", 0.9999, 0.4928, 0.9647], ["Be", 0.1097, 0.8125, 0.9334], ["O", 0.5276, 0.1634, 0.8662], ["O", 0.1549, 0.8588, 0.6524], ["O", 0.2832, 0.6568, 0.8152], ["O", 0.1643, 0.02, 0.7002], ["Be", 0.4308, 0.2405, 0.8699], ["O", 0.1931, 0.8627, 0.9636], ["Be", 0.2512, 0.9418, 0.7662], ["La", 0.3496, 0.2801, 0.7863], ["Be", 0.6743, 0.1425, 0.8818], ["Be", 0.5085, 0.5896, 0.7663], ["O", 0.1422, 0.2572, 0.7315], ["O", 0.3696, 0.9495, 0.7867], ["La", 0.0101, 0.9936, 0.7372], ["O", 0.6379, 0.5333, 0.7008], ["O", 0.5028, 0.5038, 0.6527], ["Be", 0.4837, 0.1273, 0.9034], ["La", 0.3241, 0.5059, 0.8523], ["La", 0.2271, 0.7211, 0.6824], ["O", 0.841, 0.2423, 0.868], ["O", 0.3556, 0.6671, 0.9638], ["O", 0.4553, 0.1639, 0.7031], ["O", 0.2669, 0.0867, 0.753], ["O", 0.0266, 0.6443, 0.7151], ["O", 0.6803, 0.8607, 0.9631], ["O", 0.3333, 0.1469, 0.9607], ["O", 0.8614, 0.0249, 0.7025], ["O", 0.1488, 0.1529, 0.9157], ["O", 0.3453, 0.7594, 0.8804], ["Be", 0.2669, 0.8488, 0.893], ["O", 0.4626, 0.5565, 0.8018], ["Be", 0.6251, 0.5289, 0.7351], ["La", 0.993, 0.3323, 0.9249], ["O", 0.8184, 0.6127, 0.8051], ["Be", 0.6516, 0.5799, 0.6686], ["Be", 0.6523, 0.1595, 0.9507], ["O", 0.6731, 0.3113, 0.9644], ["Be", 0.7688, 0.6051, 0.773], ["O", 0.5022, 0.0192, 0.9647], ["Be", 0.998, 0.3835, 0.8548], ["Be", 0.5284, 0.7905, 0.671], ["Be", 0.849, 0.8345, 0.9058], ["Be", 0.823, 0.9959, 0.9514], ["O", 0.1027, 0.4796, 0.8829], ["La", 0.3471, 0.3345, 0.6941], ["O", 0.6826, 0.508, 0.8718], ["O", 0.9984, 0.4767, 0.6542], ["Be", 0.804, 0.0842, 0.8571], ["O", 0.56, 0.2901, 0.7914], ["O", 0.8453, 0.6343, 0.9629], ["La", 0.099, 0.0377, 0.8681], ["O", 0.0848, 0.331, 0.8336], ["La", 0.8174, 0.4571, 0.6942], ["La", 0.7186, 0.7772, 0.8197], ["La", 0.5294, 0.9382, 0.7509], ["Be", 0.6862, 0.6582, 0.8772], ["Be", 0.8604, 0.1609, 0.7129], ["O", 0.5681, 0.682, 0.861], ["La", 0.5445, 0.804, 0.9137], ["Be", 0.386, 0.644, 0.7241], ["O", 0.8999, 0.0503, 0.8363], ["O", 0.9595, 0.4957, 0.8384], ["Be", 0.0877, 0.2751, 0.7618], ["O", 0.2488, 0.5241, 0.71], ["O", 0.8598, 0.8026, 0.8687], ["O", 0.963, 0.3185, 0.7006], ["O", 0.0123, 0.8668, 0.9183], ["O", 0.4244, 0.2475, 0.9054], ["Be", 0.3318, 0.5193, 0.9491], ["La", 0.9668, 0.6471, 0.8768], ["Be", 0.0197, 0.0151, 0.9309], ["O", 0.7776, 0.1541, 0.7424], ["O", 0.9958, 0.9973, 0.6526], ["O", 0.8029, 0.6366, 0.6541], ["Be", 0.8573, 0.0124, 0.6674]]}, "definitions": "The barrier for holes is the channel's valence edge less the insulator's, and that for electrons is the insulator's conduction edge less the channel's. By our own rule, the glass's valence edge passes over one filled level for every 20 anions, which in oxides usually puts it 0.2 to 0.7 eV under the highest, and with nitrogen can put it further. Its conduction edge passes over up to as many empty levels that are spread over fewer than ten atoms.", "run_times": ["r²SCAN and HSE06 on the channel's crystal (8 atoms): 8 s on 16 vCPUs (Intel Xeon).", "melt, quench and vibrations of the glass with PET-MAD, 6 runs (129 atoms): 2,774 to 3,009 s each on 4 vCPUs (AMD EPYC).", "r²SCAN relaxation of the glass in the DFT code, 6 runs (129 atoms): 213 to 464 s each on 16 vCPUs (AMD EPYC, Intel Xeon).", "levels of the glass in the DFT code, once with HSE06 and twice with dielectric-dependent PBE0, 6 runs (129 atoms): 229 to 921 s each on 16 vCPUs (AMD EPYC, Intel Xeon).", "melt and quench of the insulator on the channel with PET-MAD, 10 runs (294 atoms): 1,230 to 1,752 s each on 16 vCPUs (AMD EPYC, Intel Xeon).", "r²SCAN relaxation of the stack in the DFT code, 10 runs (390 atoms): 127 to 499 s each on 16 vCPUs (AMD EPYC, Intel Xeon)."]}